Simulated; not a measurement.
{"formula": "TiNb2Te2Se4", "space_group": "Cm", "property": "magnetic ground state among collinear orders", "method": {"name": "r²SCAN+rVV10", "program": "dft", "known_error": "On metals with no moment on V to Ni or in an f shell in our tests, it told rightly whether a magnet has a net moment or is an antiferromagnet in 4 of 7, gave moments to 7 of 18 that have no magnetic order, and made weak magnets' moments several times too large. Its competing phases and elements may have used any of our builds. Put on one zero, their energies agreed within 0.13 meV per atom in nine of ten, but about one magnetic run in fifty ended in another state."}, "notes": ["The moments are spins alone, and a site's is that within a sphere whose radius is about 0.4 of its atom's shortest bond.", "A label such as Nb1 counts that element's sites, in the structure's order.", "The values with spin–orbit coupling rest on a further run, with no atom moved and the spins started along c. All the others leave it out.", "r²SCAN+rVV10 can give a metal moments that are too large, or that the real one lacks, and can choose the wrong order."], "caution": "Some of these results are doubtful; see the notes after them.", "structure": {"cell": {"a": 6.148, "b": 3.535, "c": 20.114, "beta": 95.86}, "sites": [["Ti", "2a", 0, 0, 0], ["Nb", "2a", 0.2142, 0, 0.6619], ["Nb", "2a", 0.4415, 0, 0.3408], ["Te", "2a", 0.2966, 0, 0.9085], ["Te", "2a", 0.3577, 0, 0.0918], ["Se", "2a", 0.081, 0, 0.2582], ["Se", "2a", 0.1358, 0, 0.4229], ["Se", "2a", 0.5198, 0, 0.5798], ["Se", "2a", 0.5746, 0, 0.7444]], "relaxed_in": "r²SCAN+rVV10", "starting_structure": "a calculated one from the Alexandria database"}, "values": {"magnetic_order": "ferromagnetic", "kind_of_order_is_decided_in_this_method": false, "net_moment_μB_per_formula_unit": 1.7, "magnetisation_T": 0.091, "site_moments_μB": {"Nb1": 0.54, "Nb2": 0.55}, "spin_polarisation_at_fermi_level_percent": -54, "with_spin_orbit": {"sizes_of_spin_moments_μB": {"Nb": 0.52}, "net_spin_moment_μB_per_formula_unit": 1.61}, "without_it_on_the_same_k_points": {"sizes_of_spin_moments_μB": {"Nb": 0.52}, "net_spin_moment_μB_per_formula_unit": 1.61}, "list_of_orders": [{"order": "parallel spins", "energy_meV_per_magnetic_atom": 0}, {"order": "spins opposed in none of the Nb1–Nb1 pairs at 3.54 Å, none of the Nb2–Nb2 pairs at 3.54 Å, none of the Nb1–Nb2 pairs at 6.74 Å and all at 13.58 Å", "energy_meV_per_magnetic_atom": 1.0}, {"order": "spins opposed in none of the Nb1–Nb1 pairs at 3.54 Å, none of the Nb2–Nb2 pairs at 3.54 Å, all of the Nb1–Nb2 pairs at 6.74 Å and all at 13.58 Å", "energy_meV_per_magnetic_atom": 4.9}]}, "ground_state": {"method": "r²SCAN+rVV10", "program": "dft", "energy_above_hull_meV_per_atom": 100}, "notes_on_the_results": {"notes": ["By their coarse meshes of k-points, the list's energies can be several meV off.", "The polarisation is averaged over about 0.1 eV, and is negative since it favours the minority spin.", "The crystal's structure is within 0.1 Å of space group R3m.", "The crystal's relaxation began in space group P3m1 with 9 atoms in the primitive cell, and didn't keep that symmetry.", "The magnetic order is undecided, since the lowest states are too close to rank with confidence. One of them has opposed spins and no net moment, and the values are for another.", "This is the lowest state found from 32 collinear starts. The list's distances and energies, per Nb, are from rougher runs with fewer k-points, on one structure close to the final one. The list leaves out further states, from +6.4 up.", "Parallel spins gain 46 meV per Nb by a distortion that changes the crystal's symmetry, to which an opposed order led."]}}